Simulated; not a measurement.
{"formula": "Er2Au2Sn", "space_group": "P4_2/mnm", "property": "Mössbauer parameters", "of": {"nucleus": "119Sn"}, "method": {"name": "r²SCAN", "program": "our DFT code", "known_error": "In our tests its isomer shifts missed 27 measured ones by 0.12 mm/s on average, and its splittings were typically a quarter off, and too large for tin(II)."}, "notes": ["The parameters are for atoms at rest. Velocities are for the γ ray of 23.87 keV. The splitting has the sign of eQVzz, for the excited level's tabulated quadrupole moment Q of −132 mb (Stone, IAEA, INDC(NDS)-0833, 2021).", "The isomer shift is against CaSnO₃ or SnO₂, from the density at the nucleus by a straight line that is fitted to the measured shifts of 27 sites. How well it ranks similar crystals hasn't been tested. Any hyperfine field from the 4f moments of Er is left out.", "Spin–orbit coupling is left out, which can move the gradients at and beside Au and Sn. In our tests it moved some heavy elements' by next to nothing, and Bi's in Bi₂Se₃ by over half.", "The remaining notes are on the crystal's structure and ground state.", "Er is calculated as trivalent, with its 4f electrons held in the core, so their moment and levels are left out. Its PAW file is pslibrary's, regenerated with an added f projector that was set by agreement with VASP.", "The ground state's values with spin–orbit coupling are our DFT code's without it, plus the changes that VASP finds in r²SCAN, since our DFT code can't add it with our PAW files that hold 4f electrons in the core."], "structure": {"cell": {"a": 7.799, "c": 7.412}, "sites": [["Er", "4f", 0.1578, 0.1578, 0], ["Er", "4g", 0.3177, 0.6823, 0], ["Au", "8j", 0.3719, 0.3719, 0.2237], ["Sn", "4d", 0, 0.5, 0.25]], "relaxed_in": "r²SCAN", "starting_structure": "a measured one from the Crystallography Open Database"}, "values": {"sites": {"Sn": {"isomer_shift_mm_per_s": 1.94, "quadrupole_splitting_mm_per_s": -0.32, "Vzz_1e21_V_per_m2": 3.87, "asymmetry": 0, "Vzz_axis": "along c"}}}, "ground_state": {"method": "r²SCAN", "program": "our DFT code", "energy_above_hull_meV_per_atom": 38, "magnetic_order_without_4f_moments": "none"}, "notes_on_the_results": {"notes": ["At Sn, a coarser mesh of k-points changes the quadrupole splitting by 0.03 mm/s.", "By Löwdin's projections, Sn's valence shell holds 1.47 s and 3.04 p electrons, of which the p orbital along the axis of Vzz holds 0.94 electrons, and the two across it 1.05 each on average. These counts move charge from anions to cations, so they compare only between sites with like neighbours, and to about 0.03 electron. In our tests an imbalance of under 0.2 electron followed the gradient poorly. In a few test crystals an s electron was worth about +3.6 mm/s of shift, and a p electron −0.4."]}, "run_times": {"this_property": ["Our DFT code, r²SCAN single point with electric field gradients, 2 runs (20 atoms): 18 s (200 k-points) and 30 s (384 k-points) on 16 vCPUs (AMD EPYC).", "Our DFT code, r²SCAN single point (20 atoms, 200 k-points): 22 s on 16 vCPUs (AMD EPYC).", "Together these used 19 vCPU-minutes."]}}